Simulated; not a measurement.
{"formula": "GeO2", "space_group": "P3_121", "property": "a dopant's or impurity's charge states, levels and formation energy", "of": {"defect": "interstitial As"}, "series": ["Guests between the atoms in GeO2 (P3_121)", "As between the atoms in different crystals"], "results": {"r²SCAN": {"method": {"name": "r²SCAN supercell at one k-point, searched from several starting structures in PBEsol, with more supplied afterwards, corrected for its size, and set against HSE06's band edges, with the energies of the states that are stable or nearly so from a larger supercell of 162 atoms", "program": "VASP 6.6.1 for the supercells and the alignment of the band edges, and our DFT code for the host's permittivities, gap in HSE06 and competing phases, with our own scripts for the search, the relaxations and the size correction", "known_error": "As it's run here, against 10 measured levels of interstitials (all in Si or Ge), this method was 0.08 eV off on average, or 7% of the gap (18% at worst), where guessing mid-gap is 27% off. Any that it didn't find in the gap (2) count as at its edge. That passed our mark. The tests of the method as it's run here weren't blind: the calculation, and our rules for which values count, were refined after results on those cases had been seen, though nothing was fitted to them. Formation energies were checked only for 8 interstitial 3d metals in Si, and were 0.43 eV (16%) from measured ones on average, and mostly too low.", "formation_energies": "They are VASP's, all raised by 0.25 eV, which is our DFT code's difference from it on single points at a charge of +1, each with its own elements. That is because VASP's PAW files here are lighter. At a charge of +3 the shifted energy still lies about 0.22 eV above our DFT code's."}, "values": {"host_band_gap_in_HSE06_eV": 5.49, "stable_charges": [5, 3, 1, -1], "transition_levels": [{"charges": "+5/+3", "above_valence_band_eV": 1.13, "below_conduction_band_eV": 4.35}, {"charges": "+3/+1", "above_valence_band_eV": 2.59, "below_conduction_band_eV": 2.89}, {"charges": "+1/-1", "above_valence_band_eV": 4.2, "below_conduction_band_eV": 1.28}], "formation_energy_with_fermi_level_at_valence_band_top_eV": {"+5": -7.95, "+3": -5.69, "+2": -2.96, "+1": -0.51, "0": 3.85, "-1": 7.9}, "growth_for_these_energies": {"favours_the_defect": "most", "chemical_potentials_from_elements_at_0_K_eV": {"As": 0.0}, "in_equilibrium_with": ["elemental As"]}}, "bader_charges": {"method": "Bader's partition of r²SCAN's density in our DFT code, on VASP's structures and spins, in units of e. They are usually much smaller than formal charges.", "by_the_cell's_charge": {"+5": {"guest": 2.93, "nearest_neighbours": [{"element": "O", "count": 4, "mean_charge": -1.18, "in_the_perfect_crystal": -1.27}]}, "+3": {"guest": 1.87, "nearest_neighbours": [{"element": "O", "count": 2, "mean_charge": -1.2, "in_the_perfect_crystal": -1.27}]}, "+1": {"guest": 1.83, "nearest_neighbours": [{"element": "O", "count": 4, "mean_charge": -1.24, "in_the_perfect_crystal": -1.27}]}, "−1": {"guest": 0.57, "nearest_neighbours": [{"element": "O", "count": 1, "mean_charge": -1.27, "in_the_perfect_crystal": -1.27}]}}}, "second_code": {"method": "Our DFT code repeated the stable states in r²SCAN as single points on VASP's structures and spins, with its own PAW files and its own energies of the elements. It then searched each for a lower electronic state, with the spin free and the atoms held. The structures, the band edges, any change in a larger supercell and any hydrogen-like estimate are taken from the first calculation, so those aren't checked.", "levels_above_valence_band": {"(+5/+3)": {"VASP_eV": 1.13, "dft_eV": 1.03, "difference_as_percent_of_the_gap": -1.8}, "(+3/+1)": {"VASP_eV": 2.59, "dft_eV": 2.7, "difference_as_percent_of_the_gap": 2.0}, "(+1/−1)": {"VASP_eV": 4.2, "dft_eV": 4.13, "difference_as_percent_of_the_gap": -1.3}}, "formation_energy_from_the_elements_in_mid_gap": {"difference_as_percent": 12.6}, "search_by_charge": {"+5": "It found no state more than 0.05 eV lower.", "+3": "It found no state more than 0.05 eV lower.", "+1": "It found no state more than 0.05 eV lower.", "−1": "It found no state more than 0.05 eV lower."}}, "g0w0": {"method": "Our DFT code ran G₀W₀ from r²SCAN, without spin–orbit coupling, on the host's own cell, with a k-mesh of 3×3×3, and on the defect's closed shells, with the supercell's 72 sites and one k-point. A closed shell's quasiparticle gives the level with the atoms held, and our own code corrects that for the cell's size, taking its charge as a point. VASP's energy of the relaxation that follows is added where an electron leaves, and subtracted where one arrives. A level that takes several electrons at once is the mean of its steps. These levels weren't converged in the cell's size or checked against measurements, and a d or f level can depend strongly on the functional from which G₀W₀ starts.", "host's_gap_eV": 6.73, "levels": {"(+5/+3)": {"r²SCAN's_level_as_percent_of_HSE06's_gap": 21, "G₀W₀'s_level_above_its_valence_band_eV": 1.34, "as_percent_of_its_gap": 20, "steps": [{"from_charge": 5, "to_charge": 4, "G₀W₀'s_level_with_the_atoms_held_eV": 3.53, "r²SCAN's_relaxation_energy_in_the_first_supercell_eV": 0.65, "change_in_a_larger_supercell_eV": 0.17}, {"from_charge": 3, "to_charge": 4, "G₀W₀'s_level_with_the_atoms_held_eV": -0.74, "r²SCAN's_relaxation_energy_in_the_first_supercell_eV": 0.97, "change_in_a_larger_supercell_eV": -0.6}]}}}}, "HSE06": {"method": {"name": "HSE06 supercell at one k-point, with the atoms relaxed from where r²SCAN left them after a search in PBEsol, and also from where the other hybrid did, and from the structures that were supplied afterwards, and corrected for its size, with r²SCAN's changes of energy in a larger supercell of 162 atoms", "program": "Our DFT code, after the semilocal runs in VASP 6.6.1, with our own scripts for the search, the relaxations and the size correction", "known_error": "As it's run here, against 9 measured levels of interstitials (all in Si or Ge), this method was 0.13 eV off on average, or 12% of the gap (28% at worst), where guessing mid-gap is 26% off. Any that it didn't find in the gap (2) count as at its edge. That missed our pass mark, since it lacked over a fifth of the levels. It gave no value for 1 more. The tests of the method as it's run here weren't blind: the calculation, and our rules for which values count, were refined after results on those cases had been seen, though nothing was fitted to them."}, "values": {"host_band_gap_eV": 5.59, "stable_charges": [5, 3, 1, -1], "transition_levels": [{"charges": "+5/+3", "above_valence_band_eV": 1.1, "below_conduction_band_eV": 4.48}, {"charges": "+3/+1", "above_valence_band_eV": 2.69, "below_conduction_band_eV": 2.9}, {"charges": "+1/-1", "above_valence_band_eV": 4.26, "below_conduction_band_eV": 1.33}]}}, "DD-RSH-CAM": {"method": {"name": "DD-RSH-CAM supercell at one k-point, with the atoms relaxed from where r²SCAN left them after a search in PBEsol, and also from where the other hybrid did, and from the structures that were supplied afterwards, and corrected for its size, with r²SCAN's changes of energy in a larger supercell of 162 atoms", "program": "Our DFT code, after the semilocal runs in VASP 6.6.1, with our own scripts for the search, the relaxations and the size correction", "known_error": "As it's run here, against 9 measured levels of interstitials (all in Si or Ge), this method was 0.23 eV off on average, or 20% of the gap (54% at worst), and mostly too high, where guessing mid-gap is 26% off. Any that it didn't find in the gap (2) count as at its edge. That missed our pass mark, since it lacked over a fifth of the levels. It gave no value for 1 more. The tests of the method as it's run here weren't blind: the calculation, and our rules for which values count, were refined after results on those cases had been seen, though nothing was fitted to them."}, "values": {"host_band_gap_eV": 8.38, "stable_charges": [5, 3, 1, -1], "further_charges_may_be_stable": true, "transition_levels": [{"charges": "+5/+3", "above_valence_band_eV": 2.97, "below_conduction_band_eV": 5.41}, {"charges": "+3/+1", "above_valence_band_eV": 4.4, "below_conduction_band_eV": 3.98}, {"charges": "+1/-1", "above_valence_band_eV": 5.9, "below_conduction_band_eV": 2.47}]}}}, "formation_energy_from_the_elements_in_mid_gap": {"about": "The guest comes from its element at 0 K, and any atom that it replaces returns to its own, so no compound limits their chemical potentials. The Fermi level is in the middle of HSE06's gap, and each method has its own lowest charge there. The elements have r²SCAN's structures and magnetic orders in each method, but for weak moments and moves worth under 0.05 eV, and any change that r²SCAN found in a larger supercell is added in each. Unless it's noted otherwise, the r²SCAN and rev-vdW-DF2 values are VASP's, shifted by our DFT code's difference from it on single points in r²SCAN. The HSE06 value comes from the same code and supercells as its levels, with no dispersion forces. The rev-vdW-DF2 value comes from single points in VASP on r²SCAN's structures and spins, at each charge within 0.5 eV of the lowest in r²SCAN. HSE06's and rev-vdW-DF2's formation energies haven't been checked against measurements. The shift of VASP's values is 0.25 eV upwards.", "r²SCAN": {"program": "VASP, shifted towards our DFT code", "charge": 1}, "HSE06": {"program": "our DFT code", "charge": 1, "energy_eV": 2.38, "by_charge_with_fermi_level_at_valence_band_top_eV": {"+5": -7.99, "+3": -5.78, "+1": -0.41, "−1": 8.11}}, "rev-vdW-DF2": {"program": "VASP, shifted towards our DFT code", "charge": 1, "energy_eV": 1.21}}, "explaining_quantities": {"about": "These are for the first supercell, and the charges that came out stable, except those whose energy is only an estimate. Each functional relaxes from the last one's structure, and stops once it's predicted to gain under 8 meV more (16 in r²SCAN, after its first step), so distances may be a few hundredths of an Å off its own minimum, or still the last one's. One k-point can split bonds that should be equal, by as much as 6% for a soft centre in a narrow gap, and so a splitting of that size doesn't show a real distortion. A guest's move off its site may be false too. Orbitals are Kohn–Sham ones at the supercell's one k-point, which misses the band edges, and count from that functional's own valence-band top with no correction for the cell's charge, so they aren't transition levels. The nearest atoms needn't all be bonded.", "host_band_edges_on_r²SCAN's_structure_with_the_mean_potentials_aligned": {"r²SCAN": {"valence_band_top_eV": 0.0, "conduction_band_bottom_eV": 4.24}, "HSE06": {"valence_band_top_eV": -0.88, "conduction_band_bottom_eV": 4.61}}, "host_static_permittivity_in_r²SCAN_principal_values": [5.9, 5.9, 6.0], "r²SCAN": {"moments_and_shares": "within VASP's atomic spheres", "by_charge": {"+5": {"nearest_atoms_Å": {"O": [1.68, 1.7, 1.7, 1.72]}, "largest_move_of_a_host_atom_Å": 3.27, "the_cell's_moment_μB": 0, "highest_filled_orbital": {"eV": 0.39, "percent_on_the_guest": 0}, "lowest_empty_orbital": {"eV": 3.8, "percent_on_the_guest": 2}}, "+3": {"nearest_atoms_Å": {"O": [1.75, 1.78, 2.43, 2.51]}, "largest_move_of_a_host_atom_Å": 1.39, "the_cell's_moment_μB": 0, "highest_filled_orbital": {"eV": 0.57, "percent_on_the_guest": 24}, "lowest_empty_orbital": {"eV": 4.14, "percent_on_the_guest": 2}}, "+1": {"nearest_atoms_Å": {"O": [1.79, 1.8, 2.04, 2.18]}, "largest_move_of_a_host_atom_Å": 1.51, "the_cell's_moment_μB": 0, "highest_filled_orbital": {"eV": 1.5, "percent_on_the_guest": 6}, "lowest_empty_orbital": {"eV": 4.63, "percent_on_the_guest": 1}}, "-1": {"nearest_atoms_Å": {"O": [1.78, 2.87], "Ge": [2.35, 2.36]}, "largest_move_of_a_host_atom_Å": 1.71, "the_cell's_moment_μB": 0, "highest_filled_orbital": {"eV": 1.8, "percent_on_the_guest": 31}, "lowest_empty_orbital": {"eV": 4.6, "percent_on_the_guest": 2}}}}, "HSE06": {"moments_and_shares": "Hirshfeld's and Voronoi's, in our DFT code", "by_charge": {"+5": {"nearest_atoms_Å": {"O": [1.67, 1.68, 1.69, 1.7]}, "largest_move_of_a_host_atom_Å": 3.26, "the_cell's_moment_μB": 0, "highest_filled_orbital": {"eV": 0.36, "percent_on_the_guest": 0}, "lowest_empty_orbital": {"eV": 5.28, "percent_on_the_guest": 2}}, "+3": {"nearest_atoms_Å": {"O": [1.73, 1.75, 2.42, 2.61]}, "largest_move_of_a_host_atom_Å": 1.42, "the_cell's_moment_μB": 0, "highest_filled_orbital": {"eV": 0.69, "percent_on_the_guest": 28}, "lowest_empty_orbital": {"eV": 5.66, "percent_on_the_guest": 4}}, "+1": {"nearest_atoms_Å": {"O": [1.78, 1.81, 1.84, 2.45]}, "largest_move_of_a_host_atom_Å": 1.71, "the_cell's_moment_μB": 0, "highest_filled_orbital": {"eV": 1.95, "percent_on_the_guest": 7}, "lowest_empty_orbital": {"eV": 6.19, "percent_on_the_guest": 1}}, "-1": {"nearest_atoms_Å": {"O": [1.79, 2.95], "Ge": [2.34, 2.34]}, "largest_move_of_a_host_atom_Å": 1.65, "the_cell's_moment_μB": 0, "highest_filled_orbital": {"eV": 2.3, "percent_on_the_guest": 37}, "lowest_empty_orbital": {"eV": 6.22, "percent_on_the_guest": 2}}}}, "DD-RSH-CAM": {"moments_and_shares": "Hirshfeld's and Voronoi's, in our DFT code", "by_charge": {"+5": {"nearest_atoms_Å": {"O": [1.64, 1.65, 1.66, 1.67]}, "largest_move_of_a_host_atom_Å": 3.26, "the_cell's_moment_μB": 0, "highest_filled_orbital": {"eV": 0.4, "percent_on_the_guest": 0}, "lowest_empty_orbital": {"eV": 8.04, "percent_on_the_guest": 2}}, "+3": {"nearest_atoms_Å": {"O": [1.69, 1.71, 2.43, 2.69]}, "largest_move_of_a_host_atom_Å": 1.46, "the_cell's_moment_μB": 0, "highest_filled_orbital": {"eV": 1.0, "percent_on_the_guest": 34}, "lowest_empty_orbital": {"eV": 8.24, "percent_on_the_guest": 49}}, "+1": {"nearest_atoms_Å": {"O": [1.74, 1.77, 1.82, 2.47]}, "largest_move_of_a_host_atom_Å": 1.68, "the_cell's_moment_μB": 0, "highest_filled_orbital": {"eV": 2.64, "percent_on_the_guest": 8}, "lowest_empty_orbital": {"eV": 9.0, "percent_on_the_guest": 1}}, "-1": {"nearest_atoms_Å": {"O": [1.75, 2.93], "Ge": [2.31, 2.33]}, "largest_move_of_a_host_atom_Å": 1.7, "the_cell's_moment_μB": 0, "highest_filled_orbital": {"eV": 3.12, "percent_on_the_guest": 45}, "lowest_empty_orbital": {"eV": 9.05, "percent_on_the_guest": 3}}}}}, "structure": {"host": {"relaxed_in": "r²SCAN", "relaxed_by": "our DFT code", "cell": {"a": 4.988, "c": 5.674}, "sites": [["Ge", "3a", 0.4511, 0, "1/3"], ["O", "6c", 0.093, 0.6968, 0.4232]], "starting_structure": "a measured one from the Crystallography Open Database"}, "defect_in_r²SCAN": {"supercell_vectors_Å": [[-4.988, -8.639, 0.0], [-9.975, 0.0, 0.0], [0.0, 0.0, -11.349]], "the_16_nearest_atoms_from_the_guest_by_charge_Å": {"+5": [["O", 1.61, 0.0, -0.49], ["O", -0.72, -0.48, -1.46], ["O", -0.47, 1.52, 0.63], ["O", -0.28, -1.1, 1.29], ["O", -2.91, 0.48, -0.36], ["Ge", -2.43, -0.17, -1.93], ["Ge", 3.04, -0.74, 0.45], ["Ge", 0.75, -2.4, 1.95], ["Ge", -1.63, 2.04, 1.89], ["O", 2.69, 0.29, 1.88], ["O", 2.18, -2.45, 0.7], ["O", -0.67, 2.6, -2.32], ["O", -2.91, 0.73, 2.29], ["O", 2.06, -1.77, -2.75], ["O", -0.69, -3.83, -0.44], ["O", -3.0, -2.7, 0.61]], "+3": [["O", 1.41, -0.73, 0.74], ["O", -0.54, 0.8, 1.49], ["O", -1.15, -2.12, -0.3], ["O", 1.1, 2.18, -0.57], ["O", -1.37, 1.66, -1.32], ["O", 1.53, -0.03, -2.25], ["Ge", -0.03, 0.09, 3.04], ["Ge", 2.16, -2.26, 0.21], ["Ge", -0.45, 3.04, -0.78], ["Ge", 2.21, 1.55, -1.87], ["O", -0.55, -1.56, 2.9], ["Ge", -0.3, -2.89, -1.7], ["O", 1.36, -3.04, -1.16], ["O", -3.44, -0.68, 0.58], ["O", -0.48, -1.79, -3.07], ["Ge", -2.85, -2.3, 0.22]], "+1": [["O", 0.51, 0.15, 1.71], ["O", 0.36, -1.76, -0.12], ["O", 1.95, 0.25, -0.54], ["O", -1.82, -0.56, 1.05], ["O", -1.62, 2.25, 0.23], ["Ge", -1.05, -0.04, 2.58], ["O", -1.45, -1.3, -2.12], ["Ge", -0.36, -2.55, -1.54], ["Ge", 2.81, -1.35, 0.18], ["O", -1.61, 1.5, -2.58], ["Ge", 2.67, 1.79, -1.11], ["Ge", -2.63, 1.89, -1.19], ["Ge", -1.06, -0.02, -3.28], ["O", 0.68, 0.15, -3.57], ["O", 1.47, 2.93, -1.74], ["O", 0.82, 3.47, 1.16]], "-1": [["O", -0.71, -1.26, -1.04], ["Ge", 0.91, -1.79, 1.21], ["Ge", 1.82, 0.98, -1.13], ["O", -2.47, 1.41, 0.44], ["O", -0.01, 2.61, 1.4], ["O", 0.89, 2.46, -1.51], ["O", 0.09, -1.27, 2.74], ["O", 2.85, 1.31, 0.29], ["O", -2.4, -1.66, 1.38], ["O", 0.21, -3.26, 0.51], ["O", -2.32, 0.5, -2.36], ["Ge", -1.65, -1.12, -2.77], ["O", 0.0, -0.74, -3.38], ["Ge", -0.85, -3.21, -1.0], ["Ge", -1.69, 2.91, 0.93], ["Ge", -1.65, -1.16, 2.91]]}}}, "notes": {"on all the methods": ["Charges from +5 to −3 were calculated, in a supercell of 72 atoms whose images lie 10.0 Å apart. There, at one mean-value k-point, away from Γ, VASP relaxed 168 defect structures with PBEsol, and then, with r²SCAN, the best at each charge that the defect held. A relaxation stops, often at its first step in the second functional, once it is predicted to gain under 4 meV more in the first or 8 meV in the second (16 after its first step), and that gain is counted. One that runs out of steps may have up to 50 meV left. The size correction (after Kumagai and Oba) uses a static permittivity of 5.9 to 6.0 by axis. Of the structures in PBEsol, 84 began from random places, at charges of +5, +4, +3, +2, +1, 0 and −1, and five of these came to no usable end. Where PBEsol left other forms near the best there, the lowest few were relaxed in r²SCAN too. Last, 19 in PBEsol began from the best structure of a nearby charge. That stage, with its finds carried to nearby charges, lowered the first supercell's own state by 1.22 eV at +3, 0.98 eV at +2 and 0.75 eV at +1. Since the first supercell's size can decide between close structures, two more of them, at charges of +5 and +4, were relaxed in r²SCAN in a larger one too. No clearly lower state came of that. After all that, one more structure was supplied, since other runs of ours suggested a lower state or a further stable charge. At +5 there was one that we had reached by relaxations, at this charge or others, from a starting structure with the guest in a host atom's place and that atom beside it. That one was relaxed in r²SCAN in the first supercell and, if it was sound there, in the larger one, which decides. That lowered r²SCAN's own state by 2.06 eV at +5. Each form that we had reached so was also tried in PBEsol at any nearby charge where it seemed promising, and only the best were supplied.", "But for what was supplied, only its likeliest places and some random ones were calculated, so a lower one may have been missed.", "A guest that takes a host atom's site, and leaves that atom between the others, can count as this defect too, but the search often misses such forms. The values aren't compared with those of the two as separate defects, which may cost less.", "At a charge of +5 it has pushed one Ge so far that it may have taken that atom's site, and left that atom as the interstitial. The two may then cost less apart.", "Only the nearest neighbours are listed, so longer bonds may be left out.", "Every value leaves out spin–orbit coupling, which in r²SCAN hardly changes the host's gap.", "The host was relaxed with its symmetry kept. On a coarser k-mesh that both codes took, VASP's gap with the supercell's PAW files differs from our DFT code's in HSE06 by −0.032 eV (−0.6%), and in DD-RSH-CAM by −0.039 eV (−0.5%).", "DD-RSH-CAM's share of exact exchange comes from the electronic permittivity in r²SCAN, and wasn't made self-consistent. Fitted to the screening in the random-phase approximation on r²SCAN's bands, its inverse range is 1.37 Å⁻¹.", "The search can still miss a lower structure. In 91 settled defects of a random sample, twelve further random starting structures at each charge that they held lowered the least energy at some Fermi level by over 0.1 eV in 11, in r²SCAN's first supercell. The median of those falls was 0.4 eV (17% of the gap), and the largest 1.9 eV. Counting unstable charges too, 27 of 424 states fell by over 0.1 eV. This record's values include no such further random structures.", "To scale any error here, 0.1 eV is 1.8% of this crystal's gap in HSE06. The tests and other runs of ours that the methods' notes cite mostly used earlier builds of the programs."], "on r²SCAN": ["Aligned by the mean electrostatic potential, HSE06's valence-band top lies 0.88 eV below r²SCAN's, and its conduction-band bottom 0.37 eV above r²SCAN's, whose gap is 4.24 eV with the supercell's settings. Unless it is said below, a deep level stays put while those edges move, so its depth changes by that edge's shift.", "With r²SCAN, VASP also relaxed the states that are stable or nearly so in a larger supercell, of 162 atoms whose images lie 14.3 Å apart, and corrected them likewise. That changed their energies by +0.72 eV at +5, +0.88 eV at +4, +0.28 eV at +3, −0.03 eV at +2, +0.01 eV at +1, −0.13 eV at 0 and −0.04 eV at −1. The results include those changes, while the structures and the relaxation that follows a capture are the first cell's. Any other charge takes the change of the nearest one that was repeated. Counting from the valence-band top, the first cell alone gave (+5/+3) at 1.35 eV; (+3/+1) at 2.73 eV; (+1/−1) at 4.23 eV. A still larger cell might move (+5/+3) and (+3/+1) by up to as much again, either way.", "The level (+5/+3) takes more than one electron at once (negative U), and there the charge +4 lies 1.38 eV higher. The level (+3/+1) takes more than one electron at once (negative U), and there the charge +2 lies 0.14 eV higher. The level (+1/−1) takes more than one electron at once (negative U), and there the charge 0 lies 0.16 eV higher.", "At a charge of −1, it has 1 O at 1.78 Å, and one O atom has moved 1.7 Å off its site. At a charge of +1, it has 4 O at 1.79 to 2.18 Å, and one Ge atom has moved 1.5 Å away from it. At a charge of +3, it has 2 O at 1.75 to 1.78 Å, and 2 Ge atoms have moved 1.2 to 1.4 Å away from it. At a charge of +5, it has 4 O at 1.68 to 1.72 Å, and one Ge atom has moved 3.3 Å away from it.", "At a charge of +3 the defect can capture an electron from the conduction-band bottom, which frees 2.76 eV. Its luminescence isn't settled, since in one parabola the forces would account for under half of the relaxation within the cell (as where a bond forms or breaks, or more rarely where one k-point sets the two states' unlike orientations apart in energy). The atoms then move, by 12.9 amu^½ Å in mass-weighted distance. Any error in HSE06's gap passes into these energies. This capture is at the level (+3/+2), 2.73 eV above the valence-band top and 2.76 eV below the conduction-band bottom. That isn't among the levels above, since the state at a charge of +2 misses being stable by 0.14 eV where it comes nearest. In that state, with one unpaired electron and 45% of the atoms' spin on one Ge, it has 4 O at 1.78 to 2.14 Å, and one Ge atom has moved 1.6 Å away from it.", "At a charge of +4 at least one starting structure didn't settle, or moved atoms too far out for this cell, and is left out. At a charge of +5 even the tetrahedra far from the defect turn, though they keep their bonds, so the energy there depends more than usual on the cell's size. At a charge of +5 the correction for the cell's size is 6.0 eV. It takes the charge as a point, and hasn't been tested here at so high a charge, so what rests on that state is less sure than usual.", "With the Fermi level at the valence-band top, the formation energy is −5.44 eV at a charge of +4. By these runs that charge is never stable.", "With the Fermi level less than 1.90 eV above the valence-band top its energy is below zero, so it would form until it had pushed the Fermi level back.", "The size correction reaches 6.0 eV in the first supercell, so the energy at a charge of +5, +3 and +2 is less sure. HSE06 often makes so wide a gap too narrow, by a few tenths of an eV or, in the widest, by over 2 eV, so levels may lie further from one edge or both than is given, and one just inside the true gap may be missed. The edges' error also passes into the formation energies of charged states, and of those with a shallow or localised carrier.", "The chemical potentials rest on energies at 0 K in r²SCAN, by our DFT code, of the elements, the host and any competing phases, each relaxed within its symmetry and searched for lower magnetic states in small cells. Those phases were picked from lists of known and predicted crystals by earlier calculations and learned potentials' estimates, so one may have been missed. Unmeasured cells that seem to be only the host with a little of the guest weren't counted.", "Between the charges +3 and +1 this As's Bader charge changes by only 0.04 e, so the carriers that make that difference probably lie mostly on the host's atoms."], "on HSE06": ["Our DFT code then relaxed the perfect cell and eleven of the defect's structures in HSE06, on the same lattice. The perfect cell's atoms moved by up to 0.06 Å, which gained 0.86 eV, and the defect's structures were given the same moves beforehand. The valence-band top and the gap of 5.58 eV are HSE06's by our DFT code for the crystal's own cell, whose atoms were relaxed likewise, but on a k-mesh and with its symmetry kept. That widened the gap by 0.10 eV.", "At each structure's end our DFT code searched for a lower electronic state, with the net spin free. The atoms were held in that search, so it can miss a state that is lower only once they have moved. For the states that count it found none more than 0.03 eV lower.", "At a charge of +5 the defect was also relaxed from the structure and spin that it has in DD-RSH-CAM, which gave a lower state than it had until then. At a charge of +1 the defect was also relaxed from the structure and spin that it has in DD-RSH-CAM, which gave the state that counts, whose gain on relaxing is from there. At a charge of −1 the defect was also relaxed from the structure and spin that it has in DD-RSH-CAM, which gave the state that counts, whose gain on relaxing is from there. Last, this hybrid relaxed the defect straight from each supplied structure. At +5 that gave the state that counts, whose gain on relaxing is from there.", "With r²SCAN, VASP also relaxed the states that are stable or nearly so in a larger supercell, of 162 atoms whose images lie 14.3 Å apart, and corrected them likewise. That changed their energies by +0.72 eV at +5, +0.88 eV at +4, +0.28 eV at +3, −0.03 eV at +2, +0.01 eV at +1, −0.13 eV at 0 and −0.04 eV at −1. HSE06 wasn't run in that cell, and its energies at those charges are given the same changes. A still larger cell might move a level by up to as much again, either way. Any other charge takes the change of the nearest one that was repeated.", "As the Fermi level rises through the gap, the defect's charge goes from +5 to +3, then +1, then −1. (+5/+3) lies 1.10 eV above the valence-band top and 4.48 eV below the conduction-band bottom. It takes more than one electron at once (negative U), and there the charge +4 lies 1.46 eV higher. (+3/+1) lies 2.69 eV above the valence-band top and 2.90 eV below the conduction-band bottom. It takes more than one electron at once (negative U), and there the charge +2 lies 0.23 eV higher. (+1/−1) lies 4.26 eV above the valence-band top and 1.33 eV below the conduction-band bottom. It takes more than one electron at once (negative U), and there the charge 0 lies 0.20 eV higher.", "Counting from the valence-band top, the study from r²SCAN's energies, in HSE06's gap of 5.49 eV on r²SCAN's structure, has (+5/+3) at 1.13 eV; (+3/+1) at 2.59 eV; (+1/−1) at 4.20 eV.", "At a charge of −1, it has 1 O at 1.79 Å, and one O atom has moved 1.7 Å off its site. At a charge of +1, it has 3 O at 1.78 to 1.84 Å, and one Ge atom has moved 1.7 Å away from it. At a charge of +3, it has 2 O at 1.74 Å, and 2 Ge atoms have moved 1.3 to 1.4 Å away from it. At a charge of +5, it has 4 O at 1.67 to 1.70 Å, and one Ge atom has moved 3.3 Å away from it.", "The defect's own relaxation in HSE06 gained 0.34 eV at +5, 0.33 eV at +4, 0.22 eV at +3, 0.11 eV at +2, 0.09 eV at +1, 0.14 eV at 0 and 0.11 eV at −1.", "The following capture's numbers are only for information, and aren't settled, since one of its two states isn't counted as stable. At a charge of +2 the defect can capture a hole from the valence-band top, which frees 2.92 eV. That relaxation includes its change of −0.29 eV from the first supercell to the larger one in r²SCAN, since that cell changed the two charges' energies unequally. Of the first supercell's 2.52 eV, 0.71 eV is the correction for the cell's size, mostly for the ions' polarisation beyond it. The motion and its forces are only those within the cell. By the forces that set off that motion, the phonons' mean energy is 52 meV, and so the Huang–Rhys factor is 43. That makes the band 0.80 eV wide at half its height in the cold, and 0.92 eV at 300 K. The two states' parabolas cross 0.05 eV up, which is the classical barrier to capture without light. Any error in HSE06's gap passes into these energies. This capture is at the level (+3/+2), 2.92 eV above the valence-band top and 2.67 eV below the conduction-band bottom. That isn't among the levels above, since the state at a charge of +2 misses being stable by 0.23 eV where it comes nearest. In that state, with one unpaired electron and 48% of the atoms' spin on one Ge, it has 3 O at 1.76 to 2.04 Å, and one Ge atom has moved 1.6 Å away from it.", "At a charge of +4 at least one starting structure didn't settle, or moved atoms too far out for this cell, and is left out. At a charge of +5 even the tetrahedra far from the defect turn, though they keep their bonds, so the energy there depends more than usual on the cell's size. At a charge of +5 the correction for the cell's size is 4.7 eV. It takes the charge as a point, and hasn't been tested here at so high a charge, so what rests on that state is less sure than usual.", "HSE06 often makes so wide a gap too narrow, by a few tenths of an eV or, in the widest, by over 2 eV, so levels may lie further from one edge or both than is given, and one just inside the true gap may be missed."], "on DD-RSH-CAM": ["Our DFT code then relaxed the perfect cell and eleven of the defect's structures in DD-RSH-CAM, on the same lattice. The perfect cell's atoms moved by up to 0.12 Å, which gained 3.44 eV, and the defect's structures were given the same moves beforehand. The valence-band top and the gap of 8.38 eV are DD-RSH-CAM's by our DFT code for the crystal's own cell, whose atoms were relaxed likewise, but on a k-mesh and with its symmetry kept. That widened the gap by 0.43 eV. DD-RSH-CAM's share of exact exchange falls from 100% at short range to 34% at long range, which is the inverse of the crystal's electronic permittivity, and is half way between at 0.3 Å.", "At each structure's end our DFT code searched for a lower electronic state, with the net spin free. The atoms were held in that search, so it can miss a state that is lower only once they have moved. For the states that count it found none more than 0.03 eV lower.", "At a charge of +5 the defect was also relaxed from the structure and spin that it has in HSE06, which gave no clearly lower state that it holds tightly. At a charge of +1 the defect was also relaxed from the structure and spin that it has in HSE06, which gave no clearly lower state that it holds tightly. At a charge of −1 the defect was also relaxed from the structure and spin that it has in HSE06, which gave no clearly lower state that it holds tightly. Last, this hybrid relaxed the defect straight from each supplied structure. At +5 that gave the state that counts, whose gain on relaxing is from there.", "With r²SCAN, VASP also relaxed the states that are stable or nearly so in a larger supercell, of 162 atoms whose images lie 14.3 Å apart, and corrected them likewise. That changed their energies by +0.72 eV at +5, +0.88 eV at +4, +0.28 eV at +3, −0.03 eV at +2, +0.01 eV at +1, −0.13 eV at 0 and −0.04 eV at −1. DD-RSH-CAM wasn't run in that cell, and its energies at those charges are given the same changes. A still larger cell might move a level by up to as much again, either way. Any other charge takes the change of the nearest one that was repeated.", "As the Fermi level rises through the gap, the defect's charge goes from +5 to +3, then +1, then −1. (+5/+3) lies 2.97 eV above the valence-band top and 5.41 eV below the conduction-band bottom. It takes more than one electron at once (negative U), and there the charge +4 lies 1.50 eV higher. (+3/+1) lies 4.40 eV above the valence-band top and 3.98 eV below the conduction-band bottom. It takes more than one electron at once (negative U), and there the charge +2 lies 0.27 eV higher. (+1/−1) lies 5.90 eV above the valence-band top and 2.47 eV below the conduction-band bottom. It takes more than one electron at once, but there the charge 0 lies 0.07 eV higher, so near that a negative U isn't shown.", "Counting from the valence-band top, the study from r²SCAN's energies, in HSE06's gap of 5.5 eV, has (+5/+3) at 1.13 eV; (+3/+1) at 2.59 eV; (+1/−1) at 4.20 eV. That puts (+5/+3) 4.35 eV, (+3/+1) 2.89 eV and (+1/−1) 1.28 eV below HSE06's conduction-band bottom.", "At a charge of −1, it has 1 O at 1.75 Å, and one O atom has moved 1.7 Å off its site. At a charge of +1, it has 3 O at 1.74 to 1.82 Å, and one Ge atom has moved 1.7 Å away from it. At a charge of +3, it has 2 O at 1.70 Å, and 2 Ge atoms have moved 1.4 to 1.5 Å away from it. At a charge of +5, it has 4 O at 1.64 to 1.67 Å, and one Ge atom has moved 3.3 Å away from it.", "The defect's own relaxation in DD-RSH-CAM gained 1.40 eV at +5, 1.40 eV at +4, 0.88 eV at +3, 0.38 eV at +2, 0.65 eV at +1, 0.41 eV at 0 and 0.54 eV at −1.", "The following capture's numbers are only for information, and aren't settled, since one of its two states isn't counted as stable. At a charge of +2 the defect can capture an electron from the conduction-band bottom, which frees 4.24 eV. The atoms then move, by 6.6 amu^½ Å in mass-weighted distance, and give 1.84 eV to phonons, so the emission peaks at 2.41 eV. Of that relaxation, 0.29 eV is the correction for the cell's size, mostly for the ions' polarisation beyond it. The motion and its forces are only those within the cell. By the forces that set off that motion, the phonons' mean energy is 63 meV, and so the Huang–Rhys factor is 29. That makes the band 0.80 eV wide at half its height in the cold, and 0.88 eV at 300 K. The two states' parabolas cross 0.79 eV up, which is the classical barrier to capture without light. Any error in DD-RSH-CAM's gap passes into these energies. This capture is at the level (+2/+1), 4.13 eV above the valence-band top and 4.24 eV below the conduction-band bottom. That isn't among the levels above, since the state at a charge of +2 misses being stable by 0.27 eV where it comes nearest. In that state, with one unpaired electron and 52% of the atoms' spin on one Ge, it has 3 O at 1.73 to 1.98 Å, and one Ge atom has moved 1.6 Å away from it.", "At a charge of +4 at least one starting structure didn't settle, or moved atoms too far out for this cell, and is left out. At a charge of +5 even the tetrahedra far from the defect turn, though they keep their bonds, so the energy there depends more than usual on the cell's size. At a charge of +5 the correction for the cell's size is 4.6 eV. It takes the charge as a point, and hasn't been tested here at so high a charge, so what rests on that state is less sure than usual.", "In our tests on oxides of Zn, Cd or main-group metals, DD-RSH-CAM's gap was usually wider than the measured one, in nine of them by 0.7 eV on average. So this gap may be too wide, and levels may lie nearer one edge or both than is given."]}, "run_times": ["HSE06 single point, with a search for lower states, in our DFT code, 2 runs (72 to 73 atoms): 112 to 205 s each on 8 vCPUs (AMD EPYC).", "HSE06 relaxation, with a search for lower states, in our DFT code, 12 runs (72 to 73 atoms): 194 to 1,676 s each on 8 vCPUs (AMD EPYC, Intel Xeon).", "HSE06 band edges of the host in our DFT code (9 atoms): 13 s on 16 vCPUs (AMD EPYC).", "HSE06 relaxation of the host's own cell in our DFT code (9 atoms): 27 s on 8 vCPUs (AMD EPYC).", "HSE06 band edges of the host in our DFT code (9 atoms): 71 s on 8 vCPUs (Intel Xeon).", "DD-RSH-CAM single point, with a search for lower states, in our DFT code, 2 runs (72 to 73 atoms): 254 to 363 s each on 8 vCPUs (AMD EPYC, Intel Xeon).", "DD-RSH-CAM relaxation, with a search for lower states, in our DFT code, 13 runs (72 to 73 atoms): 320 to 4,712 s each on 8 vCPUs (AMD EPYC, Intel Xeon).", "DD-RSH-CAM band edges of the host in our DFT code (9 atoms): 24 s on 16 vCPUs (AMD EPYC).", "DD-RSH-CAM relaxation of the host's own cell in our DFT code (9 atoms): 123 s on 8 vCPUs (Intel Xeon).", "DD-RSH-CAM band edges of the host in our DFT code (9 atoms): 52 s on 8 vCPUs (Intel Xeon).", "HSE06 relaxation, with a search for lower states, in our DFT code (73 atoms): 16 s on one H100.", "DD-RSH-CAM relaxation, with a search for lower states, in our DFT code, 2 runs (72 to 73 atoms): 17 to 25 s each on one H100.", "HSE06 single point of a reference in our DFT code (2 atoms): 57 s on 8 vCPUs (AMD EPYC).", "r²SCAN single point, with a search for lower states, in our DFT code, 5 runs (72 to 73 atoms): 34 to 95 s each on 8 vCPUs (AMD EPYC, Intel Xeon).", "r²SCAN single point of a reference in our DFT code (2 atoms): 6 s on 8 vCPUs (AMD EPYC).", "G₀W₀ of the host in our DFT code (9 atoms): 6 s on 16 vCPUs (AMD EPYC).", "G₀W₀ of a doped supercell in our DFT code, 2 runs (73 atoms): 100 to 254 s each on 16 vCPUs (AMD EPYC 9755, Intel Xeon)."]}